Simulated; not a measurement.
{"formula": "PdRhSe4", "space_group": "P2/m", "property": "electric field gradients and quadrupole couplings", "method": {"name": "r²SCAN+rVV10", "program": "dft", "known_error": "In our tests on 74 crystals, 83 quadrupole couplings of various elements lay typically 10% from the measured ones, and within 25% four times in five, though small ones can be far off."}, "notes": ["The gradients are for atoms at rest. Vzz is the tensor's principal value of largest size. A site's number counts its element's sites in the structure's order."], "caution": "Some of these results are doubtful; see the notes after them.", "structure": {"cell": {"a": 4.957, "b": 3.708, "c": 6.421, "beta": 91.68}, "sites": [["Pd", "1a", 0, 0, 0], ["Rh", "1f", 0, 0.5, 0.5], ["Se", "2m", 0.2636, 0, 0.3497], ["Se", "2n", 0.2555, 0.5, 0.835]], "relaxed_in": "r²SCAN+rVV10", "starting_structure": "a calculated one from the Alexandria database"}, "values": {"sites": {"Pd": {"Vzz_1e21_V_per_m2": null}, "Rh": {"Vzz_1e21_V_per_m2": 3.46, "asymmetry": 0.06, "Vzz_axis": "at 67° to its shortest bond (to Se)"}, "Se1": {"Vzz_1e21_V_per_m2": 16.5, "asymmetry": 0.16}, "Se2": {"Vzz_1e21_V_per_m2": 7.01, "asymmetry": 0.95}}}, "ground_state": {"method": "r²SCAN+rVV10", "program": "dft", "energy_above_hull_meV_per_atom": 18, "magnetic_order": "none"}, "notes_on_the_results": {"notes": ["In 10²¹ V/m², Vzz comes out as +3.77 (asymmetry 0.57) at Pd. That isn't given as a value, since it's what is left of large parts that cancel, on which our codes have disagreed.", "By Löwdin's projections, Rh's d orbitals hold 8.14 electrons, and dxy + dx²−y² − (dxz + dyz)/2 − dz² is −0.01, with z along the axis of Vzz. These counts move charge from anions to cations, so they compare only between sites with like neighbours, and to about 0.03 electron. A positive imbalance makes Vzz more positive, but uneven p orbitals, which aren't counted, often outweigh it.", "At Se1 and Se2, a coarser mesh of k-points may change the gradient by up to a quarter, or by 0.04 × 10²¹ V/m² where it is small.", "Where the asymmetry is near 1, Vzz's sign and axis say little."]}, "run_times": {"this_property": ["r²SCAN+rVV10 single point with electric field gradients, 2 runs (6 atoms): 21 s (1,512 k-points) and 34 s (3,240 k-points) on 16 vCPUs (AMD EPYC).", "r²SCAN+rVV10 single point (6 atoms, 720 k-points): 14 s on 16 vCPUs (AMD EPYC).", "Together these used 18 vCPU-minutes."]}}